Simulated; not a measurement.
{"material": "amorphous TiZrO₄ on Ge", "family": "amorphous insulators on silicon, germanium and other cubic channels", "design": {"channel": "Ge", "host": "Ti", "guest": "Zr", "share": 0.5, "nitrogen": 0}, "what": "one periodic stack of amorphous TiZrO₄ and Ge(001), with two interfaces", "formula": "Ti21Zr21Ge88O100", "method": "A stack is periodic, with two abrupt interfaces on Ge(001), and has no native oxide, interlayer, hydrogen or fixed charge. The insulator has just enough extra anions to take the electrons of the faces' cut bonds. The insulator was melted and quenched between the faces by the learned potential PET-MAD, with every mass set to 25 u, under restraints that keep the channel whole, its back bonds free of anions, the anions apart and the film unpolarised. Then r²SCAN relaxed it for up to about eight steps at one k-point, with the channel's inner planes held, and lined up the two sides by the potentials at their atoms. The insulator's edges are medians over 6 cells of the glass alone, which PET-MAD quenched and r²SCAN relaxed. They are from PBE0 with 1/ε∞ of exact exchange, in one snapshot of PET-MAD's zero-point and 300 K vibrations. The channel's edges are HSE06's at r²SCAN's lattice, with the valence edge raised as spin–orbit coupling raises r²SCAN's. The code is our DFT code, but for the channel's lattice and spin–orbit shift and the glass's ε∞, which are VASP's.", "check_against_measurements": {"summary": "This method failed its check, against internal photoemission from one group on 12 channels and photoemission from seven groups on silicon. Between channels, a change in the insulator's conduction edge over the channel's valence edge was 0.68 eV off (root mean square), where 0.5 was allowed and predicting no change gives 0.70. A change of insulator was 0.69 eV off for electrons, against 0.64, and 0.87 for holes, against 0.92. Without silica, both were about twice as far off as predicting no change. Against internal photoemission, the conduction edges of insulators other than silica lay 0.5 eV too low on silicon, on average, and 0.5 eV too high on germanium. Barriers for holes were 0.7 eV too high on average, and Al₂O₃'s and HfO₂'s on silicon 0.9 to 2.3 eV too high. Nine of the alloy channels weren't compared, SiGe among them. The channel's gap, which the barrier for electrons subtracts, is unchecked, as are the density, the permittivity and the bonds.", "properties": {}}, "caveats": ["The potential feels no long-range field, and it sets where the ions near the interface end up, and so the interface's dipole. Melting eight pairs again in r²SCAN moved their mean barriers by up to 0.7 eV, and the standard errors leave that out.", "A stack has a gap if r²SCAN gives it over 0.3 eV at its one k-point. The others are averaged in, and the mean is unsound if they are the majority.", "By our own rule, a cell is partly crystallised if its cations' strongest Bragg peak is over half a perfect crystal's. Glassy ones have 0.15 to 0.4 of it, and some lie between.", "The hybrid's gaps of these glasses can miss those of real films by about 2 eV either way. Silica's is 9.9 eV against a measured 8.9 (Afanas'ev and Stesmans, 2000)."], "this_stack": {"electron_barrier_ev": 1.535, "hole_barrier_ev": 2.883, "r2scan_gap_at_one_k_point_ev": 0.787}, "mean_of_all_stacks": {"electron_barrier_ev": 1.572, "hole_barrier_ev": 2.846, "percent_with_a_gap": 100.0}, "partly_crystallised": false, "strongest_bragg_peak_of_the_cations": 0.237, "mean_atom_of_the_channel_faces": {"bonds_to_insulator_anions": 2.0, "bonds_to_insulator_cations": 0.0, "bonds_along_the_face": 0.0, "share_with_under_four_bonds": 0.0}, "largest_force_left_ev_angstrom": 0.095, "quench_ps": 13.8, "structure_from_learned_potential": {"lattice_angstrom": [[11.361, 0.0, 0.0], [0.0, 11.361, 0.0], [0.0, 0.0, 31.552]], "sites_fractional": [["Ge", 0.9809, 0.9773, 0.4523], ["Ge", 0.2749, 0.2663, 0.4561], ["Ge", 0.0353, 0.5265, 0.4571], ["Ge", 0.2479, 0.7337, 0.4552], ["Ge", 0.5538, 0.0192, 0.4517], ["Ge", 0.7522, 0.2419, 0.454], ["Ge", 0.4791, 0.4781, 0.454], ["Ge", 0.7868, 0.7673, 0.4418], ["Ge", 0.1339, 0.3771, 0.4102], ["Ge", 0.3874, 0.1227, 0.4117], ["Ge", 0.134, 0.8747, 0.4096], ["Ge", 0.378, 0.6228, 0.4071], ["Ge", 0.6326, 0.3787, 0.4095], ["Ge", 0.8822, 0.1262, 0.4068], ["Ge", 0.638, 0.8773, 0.4018], ["Ge", 0.8994, 0.6226, 0.4039], ["Ge", 0.006, 0.2547, 0.3631], ["Ge", 0.2559, 0.0038, 0.3642], ["Ge", 0.0116, 0.7566, 0.36], ["Ge", 0.2515, 0.5009, 0.3615], ["Ge", 0.5049, 0.2522, 0.3632], ["Ge", 0.7576, 0.007, 0.3589], ["Ge", 0.5018, 0.7506, 0.3617], ["Ge", 0.7554, 0.5035, 0.3626], ["Ge", 0.125, 0.125, 0.3151], ["Ge", 0.375, 0.375, 0.3151], ["Ge", 0.125, 0.625, 0.3151], ["Ge", 0.375, 0.875, 0.3151], ["Ge", 0.625, 0.125, 0.3151], ["Ge", 0.875, 0.375, 0.3151], ["Ge", 0.625, 0.625, 0.3151], ["Ge", 0.875, 0.875, 0.3151], ["Ge", 0.0, 0.0, 0.27], ["Ge", 0.25, 0.25, 0.27], ["Ge", 0.0, 0.5, 0.27], ["Ge", 0.25, 0.75, 0.27], ["Ge", 0.5, 0.0, 0.27], ["Ge", 0.75, 0.25, 0.27], ["Ge", 0.5, 0.5, 0.27], ["Ge", 0.75, 0.75, 0.27], ["Ge", 0.125, 0.375, 0.225], ["Ge", 0.375, 0.125, 0.225], ["Ge", 0.125, 0.875, 0.225], ["Ge", 0.375, 0.625, 0.225], ["Ge", 0.625, 0.375, 0.225], ["Ge", 0.875, 0.125, 0.225], ["Ge", 0.625, 0.875, 0.225], ["Ge", 0.875, 0.625, 0.225], ["Ge", 0.0, 0.25, 0.18], ["Ge", 0.25, 0.0, 0.18], ["Ge", 0.0, 0.75, 0.18], ["Ge", 0.25, 0.5, 0.18], ["Ge", 0.5, 0.25, 0.18], ["Ge", 0.75, 0.0, 0.18], ["Ge", 0.5, 0.75, 0.18], ["Ge", 0.75, 0.5, 0.18], ["Ge", 0.125, 0.125, 0.135], ["Ge", 0.375, 0.375, 0.135], ["Ge", 0.125, 0.625, 0.135], ["Ge", 0.375, 0.875, 0.135], ["Ge", 0.625, 0.125, 0.135], ["Ge", 0.875, 0.375, 0.135], ["Ge", 0.625, 0.625, 0.135], ["Ge", 0.875, 0.875, 0.135], ["Ge", 0.9962, 0.0049, 0.0898], ["Ge", 0.2502, 0.2518, 0.088], ["Ge", 0.9981, 0.5009, 0.089], ["Ge", 0.2545, 0.7513, 0.0903], ["Ge", 0.4935, 0.0019, 0.0901], ["Ge", 0.7497, 0.2579, 0.0891], ["Ge", 0.4995, 0.5002, 0.0884], ["Ge", 0.749, 0.7552, 0.0897], ["Ge", 0.1262, 0.3809, 0.0436], ["Ge", 0.3735, 0.1239, 0.0424], ["Ge", 0.1326, 0.885, 0.049], ["Ge", 0.379, 0.6298, 0.0441], ["Ge", 0.6304, 0.3845, 0.0417], ["Ge", 0.8786, 0.139, 0.0448], ["Ge", 0.6211, 0.8817, 0.0467], ["Ge", 0.8799, 0.6366, 0.0451], ["Ge", 0.021, 0.243, 0.9966], ["Ge", 0.2232, 0.02, 0.9966], ["Ge", 0.0289, 0.7483, 0.0043], ["Ge", 0.2301, 0.5293, 0.0007], ["Ge", 0.5227, 0.2311, 0.0018], ["Ge", 0.73, 0.0283, 0.0064], ["Ge", 0.5188, 0.743, 0.0], ["Ge", 0.74, 0.5397, 0.9986], ["O", 0.8741, 0.8721, 0.4698], ["Zr", 0.728, 0.4669, 0.6251], ["Zr", 0.6071, 0.2267, 0.6081], ["Ti", 0.5728, 0.4486, 0.7745], ["O", 0.472, 0.114, 0.6372], ["O", 0.8743, 0.9097, 0.7466], ["O", 0.8322, 0.8289, 0.8876], ["O", 0.5991, 0.1736, 0.8486], ["Ti", 0.8237, 0.5625, 0.7301], ["Ti", 0.163, 0.318, 0.6186], ["O", 0.8167, 0.2892, 0.5017], ["O", 0.1775, 0.1765, 0.6544], ["O", 0.6862, 0.3188, 0.6697], ["O", 0.1425, 0.63, 0.4751], ["O", 0.1294, 0.6412, 0.9831], ["Ti", 0.7453, 0.842, 0.7682], ["O", 0.9735, 0.0144, 0.5927], ["O", 0.0235, 0.0354, 0.5013], ["O", 0.7958, 0.7554, 0.8127], ["O", 0.7044, 0.1051, 0.6479], ["O", 0.0591, 0.3668, 0.6718], ["O", 0.6307, 0.1304, 0.9823], ["O", 0.1794, 0.4827, 0.6214], ["O", 0.3782, 0.4267, 0.7658], ["O", 0.0476, 0.9632, 0.8927], ["O", 0.5827, 0.8877, 0.6747], ["Zr", 0.9417, 0.4223, 0.901], ["O", 0.6119, 0.6857, 0.8785], ["O", 0.3989, 0.3149, 0.8745], ["Ti", 0.9107, 0.3436, 0.7851], ["O", 0.6874, 0.9651, 0.8062], ["O", 0.6523, 0.1087, 0.7258], ["Ti", 0.5482, 0.0377, 0.6821], ["O", 0.0475, 0.7155, 0.8923], ["Zr", 0.2509, 0.7532, 0.6787], ["O", 0.4036, 0.6251, 0.665], ["Ti", 0.5955, 0.9537, 0.5544], ["O", 0.4432, 0.2813, 0.9585], ["O", 0.9047, 0.8896, 0.6593], ["O", 0.2611, 0.7877, 0.8846], ["O", 0.883, 0.2784, 0.7289], ["O", 0.3773, 0.3735, 0.4754], ["O", 0.9724, 0.3138, 0.9502], ["O", 0.6407, 0.1405, 0.4687], ["O", 0.1292, 0.7889, 0.7312], ["O", 0.0134, 0.8435, 0.9598], ["Ti", 0.855, 0.0178, 0.631], ["Zr", 0.558, 0.7193, 0.6987], ["O", 0.669, 0.6548, 0.641], ["O", 0.8047, 0.5207, 0.9475], ["O", 0.8105, 0.9546, 0.9678], ["Zr", 0.3004, 0.0884, 0.7582], ["O", 0.062, 0.3027, 0.7733], ["O", 0.0525, 0.6967, 0.8156], ["O", 0.5344, 0.5532, 0.7286], ["O", 0.2985, 0.9274, 0.7849], ["Ti", 0.4103, 0.8177, 0.7802], ["O", 0.2318, 0.0511, 0.5792], ["Ti", 0.4652, 0.639, 0.8465], ["O", 0.5285, 0.5426, 0.5017], ["O", 0.116, 0.0587, 0.7365], ["O", 0.9411, 0.5037, 0.7741], ["O", 0.3286, 0.8526, 0.6337], ["Zr", 0.7716, 0.2127, 0.8617], ["Zr", 0.8903, 0.3847, 0.5485], ["O", 0.7412, 0.5164, 0.557], ["Zr", 0.0245, 0.9207, 0.7125], ["Zr", 0.3307, 0.7884, 0.5631], ["Ti", 0.6547, 0.6166, 0.5247], ["Ti", 0.4249, 0.1749, 0.848], ["Ti", 0.8962, 0.9504, 0.9189], ["O", 0.0464, 0.2777, 0.574], ["O", 0.2869, 0.2153, 0.8108], ["O", 0.9755, 0.6212, 0.7104], ["Ti", 0.4041, 0.4023, 0.9227], ["O", 0.826, 0.4964, 0.6786], ["O", 0.5406, 0.4813, 0.9282], ["O", 0.7308, 0.9278, 0.5985], ["O", 0.7634, 0.3071, 0.592], ["O", 0.1576, 0.8131, 0.5653], ["O", 0.4499, 0.8005, 0.9559], ["Ti", 0.3727, 0.5091, 0.7112], ["O", 0.55, 0.4088, 0.6086], ["O", 0.2823, 0.4649, 0.9546], ["O", 0.6052, 0.1135, 0.5616], ["O", 0.2076, 0.2077, 0.5016], ["O", 0.2386, 0.2559, 0.7331], ["O", 0.3052, 0.3173, 0.595], ["Ti", 0.7399, 0.7657, 0.604], ["Ti", 0.92, 0.7108, 0.8534], ["Zr", 0.4077, 0.8967, 0.904], ["O", 0.9787, 0.4768, 0.5056], ["O", 0.7361, 0.6702, 0.4814], ["O", 0.1399, 0.9251, 0.66], ["Zr", 0.1092, 0.1259, 0.5438], ["O", 0.3701, 0.4, 0.6736], ["O", 0.5641, 0.5139, 0.8292], ["Zr", 0.0913, 0.6156, 0.7592], ["O", 0.4567, 0.9162, 0.5732], ["O", 0.9163, 0.1205, 0.6762], ["O", 0.1163, 0.1263, 0.98], ["O", 0.7832, 0.2101, 0.7985], ["Zr", 0.1832, 0.6146, 0.8585], ["O", 0.8908, 0.7367, 0.5939], ["O", 0.1039, 0.6966, 0.6438], ["O", 0.9141, 0.4837, 0.6052], ["O", 0.5725, 0.813, 0.7596], ["O", 0.476, 0.8226, 0.8431], ["O", 0.7315, 0.4593, 0.7648], ["O", 0.3868, 0.7751, 0.7228], ["O", 0.3247, 0.7872, 0.499], ["Zr", 0.0385, 0.8357, 0.6075], ["O", 0.3713, 0.6259, 0.5783], ["Zr", 0.6806, 0.5292, 0.8976], ["O", 0.5828, 0.941, 0.9036], ["Zr", 0.377, 0.4793, 0.6133], ["O", 0.0966, 0.4894, 0.8883], ["Ti", 0.1315, 0.85, 0.9151], ["O", 0.465, 0.0926, 0.7914], ["O", 0.8369, 0.0803, 0.8946], ["O", 0.356, 0.5665, 0.8779], ["Zr", 0.2915, 0.0361, 0.6366], ["O", 0.6408, 0.7532, 0.5575], ["O", 0.2198, 0.5768, 0.7151], ["O", 0.7471, 0.3632, 0.892], ["O", 0.8578, 0.5729, 0.8695], ["O", 0.5669, 0.9347, 0.4981], ["Ti", 0.7662, 0.2036, 0.6952], ["Ti", 0.2413, 0.3488, 0.7817], ["O", 0.3779, 0.0625, 0.8821], ["Zr", 0.6585, 0.8586, 0.8592], ["O", 0.9268, 0.3235, 0.8466], ["Ti", 0.6216, 0.1421, 0.7868], ["O", 0.393, 0.0384, 0.7062], ["O", 0.6379, 0.6514, 0.9826], ["O", 0.2521, 0.9399, 0.9488], ["O", 0.3624, 0.6736, 0.8022], ["Zr", 0.0616, 0.2244, 0.7094], ["O", 0.7364, 0.7001, 0.7272], ["Zr", 0.0201, 0.5345, 0.6522], ["O", 0.5713, 0.2912, 0.7737], ["O", 0.1787, 0.502, 0.8028]]}, "structure_after_r2scan": {"lattice_angstrom": [[11.361, 0.0, 0.0], [0.0, 11.361, 0.0], [0.0, 0.0, 31.552]], "sites_fractional": [["Ge", 0.9731, 0.9769, 0.4498], ["Ge", 0.2704, 0.2651, 0.4487], ["Ge", 0.0151, 0.5164, 0.4559], ["Ge", 0.2277, 0.7244, 0.4528], ["Ge", 0.5378, 0.0116, 0.4485], ["Ge", 0.7355, 0.2323, 0.4502], ["Ge", 0.4705, 0.4767, 0.4466], ["Ge", 0.7789, 0.766, 0.4412], ["Ge", 0.1223, 0.3748, 0.4084], ["Ge", 0.3792, 0.1169, 0.4085], ["Ge", 0.1243, 0.8711, 0.4086], ["Ge", 0.3663, 0.623, 0.405], ["Ge", 0.6265, 0.3755, 0.4068], ["Ge", 0.8739, 0.1231, 0.4054], ["Ge", 0.6304, 0.8729, 0.4011], ["Ge", 0.8881, 0.6201, 0.4034], ["Ge", 0.0002, 0.2501, 0.3613], ["Ge", 0.2493, 0.9978, 0.3622], ["Ge", 0.0052, 0.7514, 0.3593], ["Ge", 0.2446, 0.4973, 0.36], ["Ge", 0.5005, 0.2477, 0.3614], ["Ge", 0.7523, 0.0017, 0.3581], ["Ge", 0.4967, 0.747, 0.3603], ["Ge", 0.7508, 0.5001, 0.3608], ["Ge", 0.125, 0.125, 0.3151], ["Ge", 0.375, 0.375, 0.3151], ["Ge", 0.125, 0.625, 0.3151], ["Ge", 0.375, 0.875, 0.3151], ["Ge", 0.625, 0.125, 0.3151], ["Ge", 0.875, 0.375, 0.3151], ["Ge", 0.625, 0.625, 0.3151], ["Ge", 0.875, 0.875, 0.3151], ["Ge", 0.0, 0.0, 0.27], ["Ge", 0.25, 0.25, 0.27], ["Ge", 0.0, 0.5, 0.27], ["Ge", 0.25, 0.75, 0.27], ["Ge", 0.5, 0.0, 0.27], ["Ge", 0.75, 0.25, 0.27], ["Ge", 0.5, 0.5, 0.27], ["Ge", 0.75, 0.75, 0.27], ["Ge", 0.125, 0.375, 0.225], ["Ge", 0.375, 0.125, 0.225], ["Ge", 0.125, 0.875, 0.225], ["Ge", 0.375, 0.625, 0.225], ["Ge", 0.625, 0.375, 0.225], ["Ge", 0.875, 0.125, 0.225], ["Ge", 0.625, 0.875, 0.225], ["Ge", 0.875, 0.625, 0.225], ["Ge", 0.0, 0.25, 0.18], ["Ge", 0.25, 0.0, 0.18], ["Ge", 0.0, 0.75, 0.18], ["Ge", 0.25, 0.5, 0.18], ["Ge", 0.5, 0.25, 0.18], ["Ge", 0.75, 0.0, 0.18], ["Ge", 0.5, 0.75, 0.18], ["Ge", 0.75, 0.5, 0.18], ["Ge", 0.125, 0.125, 0.135], ["Ge", 0.375, 0.375, 0.135], ["Ge", 0.125, 0.625, 0.135], ["Ge", 0.375, 0.875, 0.135], ["Ge", 0.625, 0.125, 0.135], ["Ge", 0.875, 0.375, 0.135], ["Ge", 0.625, 0.625, 0.135], ["Ge", 0.875, 0.875, 0.135], ["Ge", 0.9956, 0.0036, 0.0902], ["Ge", 0.2494, 0.2494, 0.0879], ["Ge", 0.9965, 0.499, 0.0904], ["Ge", 0.2569, 0.7495, 0.0904], ["Ge", 0.493, 0.9999, 0.0874], ["Ge", 0.7509, 0.2543, 0.0897], ["Ge", 0.5007, 0.4982, 0.0893], ["Ge", 0.745, 0.7576, 0.0899], ["Ge", 0.1159, 0.3718, 0.0445], ["Ge", 0.37, 0.1246, 0.0386], ["Ge", 0.1305, 0.8804, 0.0495], ["Ge", 0.3761, 0.6202, 0.0435], ["Ge", 0.6271, 0.3766, 0.0428], ["Ge", 0.874, 0.1324, 0.0438], ["Ge", 0.6174, 0.8743, 0.0415], ["Ge", 0.8766, 0.6354, 0.0477], ["Ge", 0.0115, 0.2372, 0.9948], ["Ge", 0.2131, 0.0159, 0.9963], ["Ge", 0.0311, 0.7344, 0.0078], ["Ge", 0.2229, 0.5154, 0.0033], ["Ge", 0.5187, 0.2377, 0.997], ["Ge", 0.7228, 0.0301, 0.0035], ["Ge", 0.5107, 0.7269, 0.9958], ["Ge", 0.7421, 0.5279, 0.0031], ["O", 0.8663, 0.873, 0.4676], ["Zr", 0.6801, 0.4519, 0.6216], ["Zr", 0.5595, 0.2133, 0.6052], ["Ti", 0.5133, 0.4358, 0.7665], ["O", 0.4211, 0.0981, 0.6349], ["O", 0.8196, 0.8966, 0.7427], ["O", 0.7937, 0.8393, 0.8803], ["O", 0.5423, 0.1721, 0.8462], ["Ti", 0.7692, 0.5503, 0.7271], ["Ti", 0.112, 0.3035, 0.6174], ["O", 0.7937, 0.2778, 0.4988], ["O", 0.1238, 0.1593, 0.652], ["O", 0.6389, 0.3042, 0.6655], ["O", 0.1237, 0.6194, 0.4722], ["O", 0.126, 0.6275, 0.9846], ["Ti", 0.6922, 0.8262, 0.7641], ["O", 0.9138, 0.9908, 0.592], ["O", 0.0174, 0.0407, 0.498], ["O", 0.7512, 0.7465, 0.8084], ["O", 0.65, 0.0901, 0.646], ["O", 0.0087, 0.35, 0.6708], ["O", 0.6256, 0.1332, 0.9786], ["O", 0.1289, 0.4673, 0.6191], ["O", 0.3216, 0.412, 0.7595], ["O", 0.0128, 0.9706, 0.896], ["O", 0.5277, 0.8737, 0.6749], ["Zr", 0.9097, 0.4154, 0.9021], ["O", 0.5955, 0.6753, 0.8734], ["O", 0.3416, 0.294, 0.8767], ["Ti", 0.8589, 0.33, 0.7837], ["O", 0.632, 0.9536, 0.8003], ["O", 0.6007, 0.0968, 0.7238], ["Ti", 0.4964, 0.0256, 0.6805], ["O", 0.0097, 0.7269, 0.8867], ["Zr", 0.1965, 0.7364, 0.6759], ["O", 0.341, 0.607, 0.6595], ["Ti", 0.5518, 0.9413, 0.5523], ["O", 0.4666, 0.3083, 0.9516], ["O", 0.8524, 0.8683, 0.6581], ["O", 0.2242, 0.7753, 0.8879], ["O", 0.8293, 0.2615, 0.7275], ["O", 0.3737, 0.3694, 0.4678], ["O", 0.9575, 0.2985, 0.9474], ["O", 0.6227, 0.1335, 0.4645], ["O", 0.0787, 0.771, 0.7287], ["O", 0.0029, 0.821, 0.9629], ["Ti", 0.8018, 0.9983, 0.6307], ["Zr", 0.5021, 0.7035, 0.6977], ["O", 0.6148, 0.6382, 0.6385], ["O", 0.8108, 0.5082, 0.9529], ["O", 0.804, 0.9658, 0.9621], ["Zr", 0.2478, 0.0717, 0.7566], ["O", 0.0088, 0.2828, 0.7719], ["O", 0.0001, 0.6843, 0.8116], ["O", 0.4787, 0.5301, 0.719], ["O", 0.2531, 0.9095, 0.7827], ["Ti", 0.353, 0.7879, 0.7814], ["O", 0.1975, 0.0406, 0.5768], ["Ti", 0.4318, 0.6136, 0.855], ["O", 0.5115, 0.5475, 0.4941], ["O", 0.0648, 0.0403, 0.734], ["O", 0.8869, 0.4871, 0.7702], ["O", 0.28, 0.8387, 0.632], ["Zr", 0.7086, 0.2316, 0.8616], ["Zr", 0.8549, 0.3756, 0.5461], ["O", 0.7059, 0.5042, 0.5538], ["Zr", 0.9731, 0.902, 0.7104], ["Zr", 0.2826, 0.7754, 0.5619], ["Ti", 0.6336, 0.6135, 0.5209], ["Ti", 0.3704, 0.1606, 0.846], ["Ti", 0.8553, 0.9693, 0.9085], ["O", 0.0079, 0.2667, 0.5697], ["O", 0.2351, 0.2016, 0.8086], ["O", 0.9206, 0.6115, 0.7085], ["Ti", 0.3703, 0.4024, 0.917], ["O", 0.7741, 0.4836, 0.676], ["O", 0.4923, 0.5069, 0.9041], ["O", 0.6764, 0.9131, 0.5979], ["O", 0.7137, 0.295, 0.5875], ["O", 0.1094, 0.8014, 0.5632], ["O", 0.4361, 0.7719, 0.9509], ["Ti", 0.3116, 0.4907, 0.7052], ["O", 0.4985, 0.3941, 0.6053], ["O", 0.2618, 0.4402, 0.9572], ["O", 0.5553, 0.1009, 0.5588], ["O", 0.2082, 0.2118, 0.4961], ["O", 0.1847, 0.2378, 0.7309], ["O", 0.2489, 0.2996, 0.5897], ["Ti", 0.6891, 0.7512, 0.604], ["Ti", 0.8772, 0.7096, 0.8511], ["Zr", 0.3724, 0.8818, 0.9039], ["O", 0.9509, 0.467, 0.5036], ["O", 0.7302, 0.673, 0.4825], ["O", 0.0874, 0.9072, 0.6575], ["Zr", 0.1059, 0.1384, 0.5372], ["O", 0.3102, 0.3794, 0.6684], ["O", 0.49, 0.5177, 0.8161], ["Zr", 0.0384, 0.5983, 0.7571], ["O", 0.4134, 0.8988, 0.5692], ["O", 0.8629, 0.1045, 0.6745], ["O", 0.1117, 0.1246, 0.9788], ["O", 0.7252, 0.2113, 0.7986], ["Zr", 0.1458, 0.617, 0.8555], ["O", 0.8381, 0.721, 0.5913], ["O", 0.0531, 0.6807, 0.6404], ["O", 0.8701, 0.465, 0.6047], ["O", 0.5156, 0.7834, 0.7598], ["O", 0.4345, 0.7962, 0.8449], ["O", 0.673, 0.4515, 0.7606], ["O", 0.3298, 0.7416, 0.7231], ["O", 0.2927, 0.7813, 0.4982], ["Zr", 0.9859, 0.822, 0.6041], ["O", 0.3184, 0.608, 0.573], ["Zr", 0.6627, 0.5487, 0.9107], ["O", 0.5443, 0.9352, 0.8996], ["Zr", 0.3246, 0.4647, 0.6087], ["O", 0.0535, 0.4915, 0.8857], ["Ti", 0.0947, 0.8475, 0.9166], ["O", 0.4134, 0.0822, 0.7892], ["O", 0.7881, 0.0953, 0.8859], ["O", 0.2978, 0.5404, 0.8781], ["Zr", 0.2411, 0.022, 0.6362], ["O", 0.5983, 0.7396, 0.5555], ["O", 0.1561, 0.5548, 0.7088], ["O", 0.7025, 0.3783, 0.8972], ["O", 0.8198, 0.5765, 0.8738], ["O", 0.5402, 0.9254, 0.4947], ["Ti", 0.7153, 0.1888, 0.6928], ["Ti", 0.1863, 0.3341, 0.779], ["O", 0.3303, 0.0397, 0.8766], ["Zr", 0.6148, 0.85, 0.8542], ["O", 0.8693, 0.3267, 0.8453], ["Ti", 0.5691, 0.133, 0.7851], ["O", 0.3378, 0.025, 0.7036], ["O", 0.6259, 0.6204, 0.9755], ["O", 0.2324, 0.9309, 0.9487], ["O", 0.2879, 0.6647, 0.81], ["Zr", 0.0084, 0.2069, 0.708], ["O", 0.6817, 0.6887, 0.7228], ["Zr", 0.9723, 0.5199, 0.6523], ["O", 0.5166, 0.2774, 0.7677], ["O", 0.1246, 0.4832, 0.7983]]}, "definitions": "The barrier for holes is the channel's valence edge less the insulator's, and that for electrons is the insulator's conduction edge less the channel's. By our own rule, the glass's valence edge passes over one filled level for every 20 anions, which in oxides usually puts it 0.2 to 0.7 eV under the highest, and with nitrogen can put it further. Its conduction edge passes over up to as many empty levels that are spread over fewer than ten atoms.", "run_times": ["r²SCAN and HSE06 on the channel's crystal in our DFT code (8 atoms): 44 s on 16 vCPUs (Intel Xeon).", "melt, quench and vibrations of the glass with PET-MAD, 6 runs (102 atoms): 2,194 to 2,391 s each on 4 vCPUs (AMD EPYC).", "r²SCAN relaxation of the glass in our DFT code, 6 runs (102 atoms): 197 to 499 s each on 16 vCPUs (AMD EPYC, Intel Xeon).", "levels of the glass in our DFT code, once with HSE06 and twice with dielectric-dependent PBE0, 6 runs (102 atoms): 235 to 351 s each on 16 vCPUs (AMD EPYC, Intel Xeon).", "melt and quench of the insulator on the channel with PET-MAD, 10 runs (230 atoms): 621 to 3,960 s each on 16 vCPUs (AMD EPYC, Intel Xeon).", "r²SCAN relaxation of the stack in our DFT code, 10 runs (230 atoms): 264 to 500 s each on 16 vCPUs (AMD EPYC, Intel Xeon)."]}